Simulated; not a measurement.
{"material": "amorphous Zr₇₆Sc₂₄ oxide", "family": "amorphous high-κ oxides", "design": {"base": "Zr", "second": "Sc", "second_percent": 24, "third": null, "third_percent": 0, "fourth": null, "fourth_percent": 0, "nitrogen": 0}, "nominal_atomic_percent": {"O": 65.28, "Sc": 8.33, "Zr": 26.39}, "method": "One cell of this glass, which learned potentials quenched from the melt and DFT then relaxed. One cell's values scatter about the glass's. Springs kept the hot anions from pairing. So fast a quench leaves more disorder than a real glass has, and the composition may really crystallise or unmix. VASP then calculated the cells in r²SCAN+rVV10 at one k-point, without spin. A cell counts as relaxed if no force is over 0.15 eV/Å. A learned potential proposes how the ions follow a strain or a field, and directions in which it slides are pinned. That can leave one cell's modulus a fifth too high. The moduli are Voigt's averages, an upper bound. Neighbours are counted within 1.32 times the cation's usual distance to its three nearest anions, and their means are over the cations. The mean bond length averages each kind of bond's median. The formation energy is from the elements' crystals and molecules, whose runs had their own cutoff and k-meshes, with no correction. The electrons' responses are plain r²SCAN's. The spectrum is of independent electrons on a finer mesh, with the empty bands raised by HSE06's shift. Tauc's line is fitted where α is 30,000 to 200,000 per cm, and no gap is given where it ends well below the cells' lowest transitions. The index is at 633 nm, from ε∞ in a finite field, with that spectrum's dispersion.", "check_against_measurements": {"summary": "Against measurements on dense films and bulk glasses of oxides and oxynitrides, this method's mean error, and its root-mean-square error in a change, were: density 1% low and 5% (45 cases); Young's modulus 18% low and 21% (29 cases); index 1% high and 3% (34 cases); dielectric constant κ 3% low and 37% (76 cases); Tauc gap 13% low and 23% (31 cases, and 1 with no value). Over amorphous materials of all sorts, they were 1% high and 2% for 50 bond lengths, and 1% high and 13% for 53 coordination numbers. No formation energy or thermal conductivity was compared.", "properties": {"density": {"bar": "met", "least_change_taken_as_resolved": "12%"}, "Young's modulus": {"bar": "missed, with an error in a change of 21% (23% among films), against a bar of 11% and 64% for predicting no change", "least_change_taken_as_resolved": "26%"}, "refractive index": {"bar": "missed, with an error in a change of 4.1% among films, against a bar of 3.5% and 19% for predicting no change", "least_change_taken_as_resolved": "7%"}, "dielectric constant κ": {"bar": "missed, with an error in a change of 37% (45% among films), against a bar of 15% and 90% for predicting no change", "least_change_taken_as_resolved": "57%"}, "Tauc gap": {"bar": "missed, with an error in a change of 23%, against a bar of 9% and 39% for predicting no change", "least_change_taken_as_resolved": "26%"}, "mean bond length": {"bar": "missed, with an error in a change of 2.7% among films, against a bar of 2% and 22% for predicting no change", "least_change_taken_as_resolved": "4%"}, "mean coordination number": {"bar": "missed, with an error in a change of 13% (15% among films), against a bar of 10% and 69% for predicting no change", "least_change_taken_as_resolved": "17%"}}}, "known_limit": "In the comparison with measurements, five of nine films with much La or Zr had a calculated κ of 1.6 to 1.8 times the measured one, though two of LaLuO₃ had a third too little. So a rise in κ that comes from adding either may not be real.", "atoms_in_the_cell": {"O": 64, "Sc": 8, "Zr": 26}, "density_g_per_cm3": 5.454, "youngs_modulus_gpa": 155.968, "mean_coordination": 6.618, "mean_bond_length_angstrom": 2.138, "formation_energy_ev_per_atom": -3.721, "static_dielectric_constant": 25.267, "refractive_index": 2.233, "tauc_gap_ev": 5.073, "bulk_modulus_gpa": 151.428, "shear_modulus_gpa": 58.708, "electronic_dielectric_constant": 4.813, "hse06_gap_between_levels_at_gamma_ev": 5.147, "failures": [], "structure_from_the_learned_potential": {"cubic_cell_side_angstrom": 10.477, "positions_angstrom": {"O": [[7.374, 10.139, 9.91], [6.873, 5.385, 3.702], [1.845, 2.11, 7.18], [4.657, 6.454, 4.981], [9.714, 9.588, 1.008], [7.433, 3.91, 1.197], [9.199, 10.25, 3.65], [9.631, 5.238, 6.49], [9.325, 0.301, 6.188], [3.504, 3.671, 4.764], [9.838, 2.052, 2.588], [7.114, 7.375, 9.039], [4.834, 9.078, 8.194], [1.685, 9.923, 2.662], [4.292, 1.729, 6.035], [9.976, 5.209, 8.952], [6.926, 1.536, 2.555], [1.364, 0.988, 0.261], [2.01, 2.472, 2.651], [4.436, 9.203, 5.681], [6.936, 2.285, 9.723], [6.855, 1.583, 7.327], [1.799, 5.226, 6.588], [10.082, 10.286, 8.7], [3.172, 9.62, 0.172], [3.447, 2.44, 0.297], [2.128, 10.051, 8.327], [6.31, 0.611, 4.864], [1.645, 5.182, 3.802], [4.915, 3.295, 2.788], [1.373, 3.314, 9.342], [1.89, 4.68, 1.038], [1.363, 7.641, 9.12], [0.42, 2.789, 5.333], [4.61, 1.141, 8.693], [1.309, 7.782, 1.165], [9.854, 4.496, 0.914], [7.013, 9.311, 6.801], [6.607, 8.343, 4.326], [9.372, 7.03, 1.656], [3.601, 6.491, 9.915], [4.267, 8.611, 2.888], [7.286, 9.429, 1.958], [5.377, 8.163, 0.326], [7.13, 4.836, 8.676], [1.499, 0.066, 5.308], [9.252, 2.765, 8.031], [9.687, 8.141, 6.789], [7.8, 2.887, 4.833], [5.007, 0.601, 1.298], [7.439, 6.643, 6.333], [4.521, 6.531, 7.578], [9.448, 5.034, 3.977], [5.158, 4.279, 10.235], [9.484, 7.667, 9.676], [9.313, 1.883, 0.048], [5.854, 4.015, 6.168], [4.117, 6.04, 2.11], [3.692, 0.696, 3.746], [6.893, 6.532, 1.275], [9.516, 7.672, 4.275], [1.504, 7.707, 3.948], [2.036, 8.2, 6.427], [3.868, 3.84, 8.033]], "Sc": [[5.813, 10.167, 3.134], [0.856, 9.399, 10.151], [3.148, 4.394, 9.943], [3.341, 7.776, 1.151], [0.283, 6.311, 0.131], [5.806, 2.706, 1.085], [7.888, 4.863, 5.389], [8.508, 3.758, 9.909]], "Zr": [[5.706, 2.556, 4.564], [8.404, 5.277, 2.266], [7.941, 8.243, 0.414], [0.637, 2.85, 1.038], [5.709, 6.22, 9.944], [2.568, 1.523, 9.003], [2.815, 9.148, 4.426], [2.392, 1.921, 5.131], [3.816, 4.986, 6.294], [8.369, 9.04, 5.253], [3.009, 7.99, 8.182], [0.435, 3.768, 7.471], [5.275, 10.0, 10.052], [2.974, 0.773, 1.748], [5.625, 6.881, 3.199], [0.058, 8.583, 2.701], [8.434, 0.99, 8.583], [5.387, 0.228, 6.806], [5.74, 7.708, 6.419], [0.439, 6.133, 4.972], [0.557, 9.685, 6.978], [3.057, 4.373, 2.755], [8.525, 0.732, 1.65], [9.391, 1.73, 4.605], [5.855, 3.208, 8.224], [8.799, 6.638, 7.999]]}}, "structure_relaxed_by_dft": {"cubic_cell_side_angstrom": 10.457, "positions_angstrom": {"O": [[7.347, 10.121, 9.892], [6.838, 5.356, 3.7], [1.824, 2.086, 7.152], [4.633, 6.455, 4.993], [9.684, 9.582, 1.006], [7.412, 3.876, 1.193], [9.172, 10.232, 3.64], [9.609, 5.228, 6.484], [9.31, 0.305, 6.194], [3.516, 3.657, 4.749], [9.814, 2.051, 2.583], [7.082, 7.391, 8.986], [4.82, 9.038, 8.164], [1.691, 9.903, 2.648], [4.283, 1.723, 6.022], [9.987, 5.189, 8.938], [6.891, 1.545, 2.586], [1.377, 0.99, 0.246], [1.999, 2.455, 2.657], [4.452, 9.186, 5.648], [6.934, 2.281, 9.692], [6.839, 1.593, 7.297], [1.807, 5.232, 6.614], [10.071, 10.259, 8.696], [3.169, 9.6, 0.18], [3.454, 2.455, 0.313], [2.155, 10.037, 8.301], [6.328, 0.597, 4.869], [1.661, 5.155, 3.834], [4.898, 3.298, 2.76], [1.37, 3.299, 9.33], [1.875, 4.666, 1.031], [1.317, 7.679, 9.065], [0.42, 2.792, 5.311], [4.615, 1.128, 8.686], [1.291, 7.782, 1.136], [9.821, 4.493, 0.916], [7.012, 9.307, 6.815], [6.6, 8.323, 4.314], [9.35, 7.02, 1.689], [3.544, 6.491, 9.893], [4.265, 8.596, 2.875], [7.257, 9.416, 1.962], [5.358, 8.132, 0.329], [7.15, 4.836, 8.637], [1.503, 0.06, 5.287], [9.233, 2.754, 8.015], [9.667, 8.129, 6.806], [7.786, 2.894, 4.835], [5.012, 0.604, 1.287], [7.447, 6.667, 6.294], [4.565, 6.467, 7.616], [9.423, 5.046, 3.978], [5.152, 4.283, 10.184], [9.446, 7.618, 9.68], [9.302, 1.876, 0.05], [5.841, 4.02, 6.158], [4.093, 6.03, 2.107], [3.718, 0.698, 3.732], [6.875, 6.498, 1.249], [9.526, 7.678, 4.293], [1.524, 7.672, 3.899], [2.043, 8.169, 6.387], [3.836, 3.78, 8.013]], "Sc": [[5.786, 10.14, 3.155], [0.863, 9.414, 10.148], [3.135, 4.391, 9.91], [3.316, 7.76, 1.172], [0.271, 6.29, 0.151], [5.77, 2.704, 1.054], [7.869, 4.86, 5.394], [8.496, 3.745, 9.883]], "Zr": [[5.71, 2.543, 4.524], [8.373, 5.26, 2.262], [7.907, 8.22, 0.424], [0.621, 2.827, 1.033], [5.677, 6.233, 9.868], [2.582, 1.537, 8.957], [2.81, 9.114, 4.423], [2.392, 1.915, 5.104], [3.818, 4.971, 6.275], [8.346, 9.021, 5.247], [2.99, 7.95, 8.162], [0.432, 3.762, 7.459], [5.254, 9.973, 10.034], [2.98, 0.776, 1.74], [5.605, 6.859, 3.205], [0.049, 8.581, 2.7], [8.413, 0.974, 8.544], [5.379, 0.23, 6.794], [5.738, 7.703, 6.447], [0.452, 6.131, 4.978], [0.559, 9.662, 6.977], [3.042, 4.354, 2.743], [8.49, 0.734, 1.649], [9.369, 1.73, 4.602], [5.848, 3.214, 8.196], [8.787, 6.62, 7.989]]}}, "run_times": ["melt and quench on the learned potential PET-MAD-S 1.6 (with VASP's single points, to correct its pressure), 6 runs (98 atoms): 5,290 to 10,098 s each on 4 vCPUs (AMD EPYC).", "r²SCAN+rVV10 relaxation in VASP, 6 runs (98 atoms): 336 to 1,782 s each on 16 vCPUs (AMD EPYC, Intel Xeon).", "r²SCAN response to a field in VASP, 4 runs (98 atoms): 948 to 4,786 s each on 16 vCPUs (AMD EPYC, Intel Xeon).", "r²SCAN+rVV10 force constants in VASP, 4 runs (98 atoms): 474 to 1,295 s each on 16 vCPUs (AMD EPYC, Intel Xeon).", "r²SCAN+rVV10 elastic constants in VASP, 6 runs (98 atoms): 671 to 2,297 s each on 16 vCPUs (AMD EPYC, Intel Xeon).", "HSE06 levels in VASP, 4 runs (98 atoms): 166 to 334 s each on 16 vCPUs (AMD EPYC, Intel Xeon).", "r²SCAN optical spectrum in VASP, 4 runs (98 atoms): 594 to 1,259 s each on 16 vCPUs (AMD EPYC, Intel Xeon)."]}